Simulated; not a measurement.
{"formula": "Li5NAt2", "space_group": "Immm", "property": "electric field gradients and quadrupole couplings", "method": {"name": "r²SCAN", "program": "dft", "known_error": "In our tests on 74 crystals, 83 quadrupole couplings of various elements lay typically 10% from the measured ones, and within 25% four times in five, though small ones can be far off."}, "notes": ["The gradients are for atoms at rest. Vzz is the tensor's principal value of largest size. A coupling is the size of eQVzz/h, for the isotope's tabulated quadrupole moment Q (Stone, IAEA, INDC(NDS)-0833, 2021). A site's number counts its element's sites in the structure's order.", "Spin–orbit coupling is left out, which can move the gradients at and beside At. In our tests it moved some heavy elements' by next to nothing, and Bi's in Bi₂Se₃ by over half.", "We haven't compared a gradient at At with measurement, so the known error doesn't cover it.", "The remaining notes are on the crystal's structure and ground state.", "Rough estimates, from structures that learned potentials relaxed, put some other structures of this formula higher, and DFT didn't calculate them.", "Nearly all the compounds of At from which the hull is built are copies of like elements' compounds, so a missing competing phase is likelier than usual.", "Spin–orbit coupling, left out unless a result names it, is strong in At. In our r²SCAN tests it raised four astatides' formation energies by 0.2 eV per At atom, lowered KAtF₄'s by as much, and narrowed the astatides' gaps by up to 0.9 eV.", "The gap in r²SCAN is typically 20 to 30% too narrow, by our tests."], "caution": "Some of these results are doubtful; see the notes after them.", "values": {"sites": {"Li1": {"Vzz_1e21_V_per_m2": -0.67, "asymmetry": 0.04, "isotope": "7Li", "quadrupole_coupling_size_MHz": 0.653, "highest_NQR_line_MHz": 0.326}, "Li2": {"Vzz_1e21_V_per_m2": -0.42, "asymmetry": 0.04, "isotope": "7Li", "quadrupole_coupling_size_MHz": 0.41, "highest_NQR_line_MHz": 0.205}, "N": {"Vzz_1e21_V_per_m2": 1.83, "asymmetry": 0.35, "Vzz_axis": "along a (towards a neighbouring Li)", "isotope": "14N", "quadrupole_coupling_size_MHz": 0.902, "highest_NQR_line_MHz": 0.756}, "At": {"Vzz_1e21_V_per_m2": 11.5, "asymmetry": 0.9}}}, "structure": {"cell": {"a": 4.15, "b": 6.633, "c": 12.688}, "sites": [["Li", "2a", 0, 0, 0], ["Li", "8l", 0, 0.3013, 0.3911], ["N", "2b", 0, 0.5, 0.5], ["At", "4j", 0.5, 0, 0.3306]], "relaxed_in": "r²SCAN", "starting_structure": "a guess, made by putting other elements into another crystal's structure, with its cell estimated from like compounds, by learned potentials and a fit to DFT's volumes"}, "ground_state": {"method": "r²SCAN", "program": "dft", "energy_above_hull_meV_per_atom": 0, "magnetic_order": "none"}, "notes_on_the_results": {"notes": ["By Löwdin's projections, N's p orbital along the axis of Vzz holds 1.62 electrons, and the two across it 1.69 each on average. These counts move charge from anions to cations, so they compare only between sites with like neighbours, and to about 0.03 electron. In our tests an imbalance of under 0.2 electron followed the gradient poorly.", "Where the asymmetry is near 1, Vzz's sign and axis say little."]}, "run_times": {"this_property": ["r²SCAN single point with electric field gradients (8 atoms, 243 k-points): 16 s on 4 vCPUs (Intel Xeon).", "r²SCAN single point (8 atoms, 243 k-points): 21 s on 4 vCPUs (Intel Xeon).", "Together these used 2.5 vCPU-minutes."]}}